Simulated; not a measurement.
{"formula": "CsBiBeTe3", "space_group": "P2_1/m", "property": "relaxed structure and formation energy", "method": {"name": "r²SCAN+rVV10", "program": "dft"}, "notes": ["A learned potential took the relaxation's first steps, and DFT finished it. No distortion of lower symmetry was looked for, except any that an order of spins or orbitals brings, so the crystal may be unstable against one.", "The values with spin–orbit coupling rest on a further run, with no atom moved. All the others leave it out. In our tests on four compounds of Pb, formation energies lay 0.12 eV per atom below measured enthalpies on average without the coupling, and 0.03 below with it.", "The hull is built from a list of measured and predicted phases of these elements, in the same method. Most of those were relaxed by a learned potential and then loosely by DFT, which in a few left the potential's cell as it was.", "Without spin–orbit coupling, which lowers free atoms of Tl, Pb, Bi and Po, the cohesive energy is too high.", "A label such as Te1 counts that element's sites, in the structure's order.", "The formation energy is relative to bcc Cs, rhombohedral Bi, hcp Be and trigonal Te.", "Our list of phases has no other structure of this formula, so none was compared.", "Without spin–orbit coupling, the gap in r²SCAN+rVV10 of a compound of Pb, Bi or Po can be far wider than the real one, as it is in PbTe and Bi₂Te₃.", "With spin–orbit coupling a gap in r²SCAN+rVV10 is usually too narrow, so it needn't be nearer the real one than the gap without."], "structure": {"cell": {"a": 10.343, "b": 4.316, "c": 10.627, "beta": 110.9}, "sites": [["Cs", "2e", 0.2456, 0.25, 0.2058], ["Bi", "2e", 0.129, 0.25, 0.6675], ["Be", "2e", 0.6049, 0.25, 0.0755], ["Te", "2e", 0.4644, 0.25, 0.8299], ["Te", "2e", 0.8216, 0.25, 0.5257], ["Te", "2e", 0.8539, 0.25, 0.1174]], "relaxed_in": "r²SCAN+rVV10", "before_relaxation": {"source": "a calculated one from the Alexandria database", "space_group": "P2_1/m", "cell": {"a": 10.579, "b": 4.364, "c": 10.87, "beta": 111.28}, "sites": [["Cs", "2e", 0.2395, 0.25, 0.2015], ["Bi", "2e", 0.1342, 0.25, 0.6652], ["Be", "2e", 0.6014, 0.25, 0.0769], ["Te", "2e", 0.468, 0.25, 0.8334], ["Te", "2e", 0.8295, 0.25, 0.5311], ["Te", "2e", 0.8465, 0.25, 0.1223]]}}, "values": {"formation_energy_eV_per_atom": -0.607, "energy_above_hull_meV_per_atom": 41, "cohesive_energy_eV_per_atom": 3.06, "band_gap_eV": 1.7, "gap_is_direct": false, "least_direct_gap_eV": 1.85, "density_g_per_cm3": 5.5, "volume_Å3_per_atom": 36.93, "magnetic_order": "none", "formation_energy_with_spin_orbit_eV_per_atom": -0.562, "band_gap_with_spin_orbit_eV": 0.94, "least_direct_gap_with_spin_orbit_eV": 1.06, "dimensions_of_bonding": 3, "is_polar": false, "nearest_neighbours_Å": {"Be–Te": 2.45, "Bi–Te": 2.99, "Cs–Te": 3.82}, "neighbours": {"Cs": "7 Te (3 at 3.82, 2 at 3.83 and 2 at 3.87 Å)", "Bi": "6 Te at 2.99 to 3.28 Å [BiTe₆ octahedron, angles 81 to 98°]", "Be": "4 Te (1 at 2.45, 1 at 2.49 and 2 at 2.59 Å) [BeTe₄ tetrahedron, angles 106 to 113°]", "Te1": "3 Be (1 at 2.49 and 2 at 2.59 Å), 1 Bi at 3.28 Å and 2 Cs at 3.82 Å", "Te2": "3 Bi (1 at 2.99 and 2 at 3.14 Å) and 2 Cs at 3.83 Å", "Te3": "1 Be at 2.45 Å, 2 Bi at 3.10 Å and 3 Cs (1 at 3.82 and 2 at 3.87 Å)"}, "shortest_distances_of_other_pairs_Å": {"Be–Be": 3.08, "Bi–Be": 3.79}, "lowest_mixture_of_other_formulas": [{"formula": "CsBiTe2", "space_group": "R-3m", "share_of_atoms": 0.667, "formation_energy_eV_per_atom": -0.742, "structure_is_by_analogy": true}, {"formula": "BeTe", "space_group": "F-43m", "share_of_atoms": 0.333, "formation_energy_eV_per_atom": -0.461, "structure_is_from": "the Materials Project"}], "energy_above_that_mixture_meV_per_atom": 41}, "notes_on_the_results": {"notes": ["Through its 6 Te, Bi shares edges with 4 Bi and 2 Be, and a corner with 1 Be. Through its 4 Te, Be shares edges with 2 Bi and 2 Be, and corners with 1 Bi and 2 Be (Be–Te–Be 113°). That count leaves out Cs.", "No moments survive from a start with parallel spins.", "The band gap is indirect, from a point near k = (0.5, 0.17, 0) to the zone-boundary point k = (0.5, 0, −0.5). The least direct gap lies at the zone-boundary point k = (0.5, 0, −0.5). Here k is in the reciprocal axes of the conventional cell."], "on_the_method": {"known_error": "On compounds with a large volume per atom in our tests, it missed measured formation enthalpies by 0.06 eV per atom and volumes by 1.7% on average. Its competing phases and elements may have used any of our builds. Put on one zero, their energies agreed within 0.13 meV per atom in nine of ten, but about one magnetic run in fifty ended in another state."}}, "run_times": {"relaxation_and_ground_state": ["The learned potential PET-MAD, first guess at the structure, which DFT may not use (12 atoms): 17 s on 4 vCPUs (AMD EPYC).", "r²SCAN+rVV10 single point, 2 runs (12 atoms): 16 s (16 k-points) and 42 s (24 k-points, spin-polarised) on 4 vCPUs (Intel Xeon).", "r²SCAN+rVV10 relaxation, 2 runs (12 atoms): 21 s (24 k-points, 10 steps) and 24 s (100 k-points, 4 steps) on 16 vCPUs (Intel Xeon).", "r²SCAN+rVV10 single point with band energies, 3 runs (12 atoms, 24 k-points): from 12 s (bands at 43 k-points) to 15 s (bands at 25 k-points) on 16 vCPUs (Intel Xeon), summing to 41 s.", "r²SCAN+rVV10+SOC single point with band energies, 2 runs (12 atoms, 16 k-points): 32 s (bands at 13 k-points) and 33 s (with a search for the band edges over many further k-points) on 16 vCPUs (Intel Xeon).", "Together these used 45 vCPU-minutes."]}}